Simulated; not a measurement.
{"formula": "Sr2FeReO6", "space_group": "C2/m", "property": "magnetocrystalline anisotropy and orbital moments", "method": {"name": "r²SCAN with spin–orbit coupling, by second variation with a local stand-in for r²SCAN's exchange–correlation kernel in the spins' response", "program": "dft", "known_error": "On 20 ferromagnetic metals in our tests, given their measured structures and orders, it had the measured easy direction for 15 and the anisotropy constant within a factor of two for 10, but another order can reverse its sign."}, "notes": ["The finest k-mesh has 2,744 points, with 78 empty bands and a smearing of 0.1 eV.", "An element's sites are numbered as they come in the structure.", "The remaining notes are on the crystal's structure and ground state.", "The magnetic orders were compared without spin–orbit coupling, which is strong on Re, and can change which is lowest.", "r²SCAN+U can choose the wrong magnetic order, or give one to a crystal that really has none.", "With a U, an order of the d orbitals can distort a crystal far more than it really does."], "caution": "The crystal's structure or ground state is in some doubt; see the notes after the results.", "values": {"anisotropy_constant_MJ_per_m3": null}, "structure": {"cell": {"a": 7.812, "b": 8.083, "c": 5.539, "beta": 134.62}, "sites": [["Sr", "4g", 0, 0.2487, 0], ["Fe", "2c", 0, 0, 0.5], ["Re", "2d", 0, 0.5, 0.5], ["O", "4h", 0, 0.2622, 0.5], ["O", "4i", 0.2148, 0, 0.4181], ["O", "4i", 0.3042, 0, 0.026]], "relaxed_in": "r²SCAN+U (U = 2.5 eV on Fe)", "starting_structure": "a calculated one from the Materials Project"}, "ground_state": {"method": "r²SCAN+U", "program": "dft", "energy_above_hull_meV_per_atom": 0, "magnetic_order": "ferrimagnetic"}, "notes_on_the_results": {"notes": ["None of the figures below is given as a value, since it is an oxide or a halide that comes out as a metal, which is often false and then spoils the anisotropy.", "Spin–orbit coupling is added to the collinear state by second variation. In r²SCAN the spin moments within atomic spheres are Fe 3.66, Re −0.60, O1 0.03, O2 0.05, O3 0.04 μB. This calculation leaves out the U, so its moments and gap differ from the ground state's. The net spin moment gives μ₀M = 0.28 T. The magnetic atoms are taken to be those of Fe.", "The easiest direction comes out as [102]. Spins along [1 0 −0.02] cost 3.45 meV per magnetic atom more, and along b, the hardest, 3.74. The barrier between the first two is K = 4.44 MJ/m³, to within about 0.33 from the k-points and their smearing.", "Orbital moments within atomic spheres, in second variation, with the spins along [102] and then along [1 0 −0.02], and positive where parallel to the atom's spin: Fe 0.049 and 0.055; Re −0.228 and −0.196; O1 −0.007 and −0.004; O2 −0.006 and 0.015; O3 0.018 and −0.003 μB.", "The remaining notes are on the crystal's structure and ground state.", "The crystal's relaxation began in space group I4/m with 10 atoms in the primitive cell, and didn't keep that symmetry.", "The crystal comes out as a metal with its U, which suits insulators: a U favours moments, and an order of charges or orbitals that would open a gap can be missed."]}, "run_times": {"this_property": ["r²SCAN single point with force-theorem magnetic anisotropy, 2 runs (10 atoms, 7×7×7 k-mesh, spin-polarised): 32 s and 2.4 min (14×14×14 k-mesh for the non-self-consistent bands) on 16 vCPUs (AMD EPYC).", "pymatgen, Ewald sums of magnetic dipoles: 1 s on 4 vCPUs (AMD EPYC).", "Together these used 46 vCPU-minutes."]}}